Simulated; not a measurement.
{"formula": "Y2BiO5", "space_group": "P2_1/c", "property": "surface energy and work function", "of": {"face": "(1 0 2)", "terminations": ["2 Y, with YBi at 0.18 Å beneath it as cut", "YBi, with 10 O at 1.21 Å beneath it as cut"]}, "method": {"name": "r²SCAN on a slab", "program": "dft", "known_error": "In our r²SCAN tests, work functions were 0.2 eV too low on average and up to 0.7 (37 faces of 16 crystals), and five elements' mean surface energies within 21% of measurement; compounds' are untested."}, "notes": ["The surface stress is rough: in our test on one face of a metal, it went from 0.8 to 1.9 N/m with the mesh and the thickness.", "The cut breaks 17.7 Y–O (2.25 to 2.60 Å) and 7.6 Bi–O (2.20 to 2.64 Å) bonds per nm², for the two new faces together.", "The slab's two sides differ, so its energy and stress are their means, and any pair of numbers is in the order of the terminations.", "The slab is bare and stoichiometric. A learned potential (PET-OMat) chose its cut and starting positions, from which r²SCAN relaxed it, with its middle held. A reconstruction may have been missed, and no other thickness was tried.", "The values leave out spin–orbit coupling."], "caution": "Some of these results are doubtful; see the notes after them.", "structure": {"cell": {"a": 9.365, "b": 7.313, "c": 6.683, "beta": 106.54}, "sites": [["Y", "4e", 0.0065, 0.1253, 0.2402], ["Y", "4e", 0.3408, 0.1295, 0.0418], ["Bi", "4e", 0.3313, 0.6189, 0.0568], ["O", "4e", 0.099, 0.127, 0.9463], ["O", "4e", 0.0993, 0.6202, 0.9709], ["O", "4e", 0.283, 0.6403, 0.3597], ["O", "4e", 0.2834, 0.1109, 0.3468], ["O", "4e", 0.4794, 0.1203, 0.7681]], "relaxed_in": "r²SCAN", "starting_structure": "a calculated one from the Alexandria database", "slab": {"atoms": 128, "thickness_A": 11.1, "surface_cell": {"a": 7.31, "b": 21.6, "gamma": 90.0}}}, "values": {"mean_surface_energy_J_per_m2": null, "work_function_eV": [3.58, 3.99], "mean_tensile_surface_stress_averaged_over_directions_N_per_m": -0.2, "outer_atoms_move_out_from_slab_middle_A": [{"Y": {"least": -0.24, "greatest": -0.09}}, {"Y": -0.24, "Bi": 0.08}]}, "ground_state": {"method": "r²SCAN", "program": "dft", "energy_above_hull_meV_per_atom": 101, "magnetic_order": "none"}, "notes_on_the_results": {"notes": ["Relaxed in a learned potential, the crystal would itself distort in this face's cell. That may have lowered the surface energy by up to 0.14 J/m², so it isn't given as a value. The slab's free planes may have distorted too, so its other values are less sure.", "Relaxing forms new O–O bonds of 1.43 Å.", "It moves O atoms by up to 3.5 Å, so the values are of a face that has rearranged, and may no longer end as it was cut.", "The slab has a gap of 0.13 eV, at whose middle the Fermi level is taken.", "Another cut of this face, which the learned potential puts about as low or lower, wasn't calculated to the end or failed a check.", "The remaining notes are on the crystal's structure and ground state.", "The ground state's bands, in r²SCAN, touch or overlap only slightly, and that functional can close a real gap."]}, "run_times": {"this_property": ["The learned potential PET-OMat, first guess at the structure, which DFT may not use (32 atoms): 14 s on 4 vCPUs (AMD EPYC).", "The learned potential PET-OMat, screening and relaxations of candidate slabs, 6 runs: from 9 s (at most 128 atoms) to 16 min (at most 128 atoms, 14 faces) on 16 vCPUs, summing to 32 min.", "r²SCAN relaxation in a fixed cell, 6 runs (cell with vacuum): from 2.9 min (96 atoms, 12 k-points, 8 steps) to 21 min (128 atoms, 10 k-points, 28 steps) on 16 vCPUs (AMD EPYC), summing to 44 min.", "r²SCAN single point, 9 runs: from 81 s (32 atoms, 540 k-points) to 6.3 min (160 atoms, 16 k-points, cell with vacuum) on 16 vCPUs, summing to 33 min.", "r²SCAN single point with band energies, 4 runs (cell with vacuum): from 4.1 min (96 atoms, 30 k-points, bands at 14 k-points) to 8.5 min (160 atoms, 16 k-points, bands at 14 k-points) on 16 vCPUs (AMD EPYC), summing to 24 min.", "Together these used 35 vCPU-hours.", "These runs were for 6 cuts of its faces together."]}}